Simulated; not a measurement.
{"material": "P-3m1 PtSe₂(0001) on P6₃/mcm Hf₅Ge₃(10-10)", "family": "joints between two conductors", "design": {"substrate": "Hf5Ge3", "film": "PtSe2", "fit": 1}, "method": "One abrupt interface between two stoichiometric slabs in vacuum, at 0 K, with the film strained to the substrate. Indices are on the axes of each space group's standard setting. Each crystal was relaxed beforehand in r²SCAN+rVV10 in VASP. The learned potential PET-MAD ranked its faces and endings, and with D3 chose the arrangement, and but for magnetic metals and some other magnets set the film's thinning and inner displacements and each slab's far face, which DFT holds as they are. r²SCAN+rVV10 in our DFT code (PAW, 480 eV, dipole correction) relaxed up to 6 Å on each side of the interface, and the same atoms of each slab alone, for up to three pairs of endings. The values are those of the pair with the highest work of separation less the cost of its two cuts, which is the potential's less what the bare slabs gain in DFT.", "check_against_measurements": {"summary": "The works were compared with published values for 30 pairs. The 6 pairs of solid elements, whose values rest on estimated surface energies, were 0.27 J/m² off (root mean square), but the 24 of a metal on a carbide, nitride or boride, mostly measured as liquid drops and then raised by 28% (the median by which the solid metals' calculated surface energies exceed their liquids' measured surface tensions), were 1.3 J/m² too high on average, and their differences hardly beat predicting none (1.15 against 1.26 J/m²). The work functions of 41 faces, nearly all of elements, were 0.31 eV off, and 0.11 eV too low on average. Works between other compounds, and the distance, are unchecked. About a fifth of the library was added after this comparison: most of its magnets, ordered alloys and semimetals, every crystal of over 24 atoms, and those with Pr, Nd or a noble gas.", "properties": {"work of separation": {"bar": "missed, with an error in a change of 1.18 J/m², against a bar of 0.45 and 1.44 for predicting no change", "least_change_taken_as_resolved": "1.45 J/m²"}, "contact potential": {"bar": "missed, with an error in a change of 0.41 eV, against a bar of 0.30 and 0.82 for predicting no change", "least_change_taken_as_resolved": "0.45 eV"}}}, "warnings": ["Nothing tests how far the two crystals would react in time, or whether this interface could be grown. Other faces, endings or oxygen contents can give very different values."], "caution": "Some of these results are doubtful; see the notes after them.", "substrate": {"formula": "Hf5Ge3", "space_group": "P6_3/mcm", "lattice_lengths_A": [7.929, 7.929, 5.502], "face": "(10-10)", "cells_in_the_ending": 1, "outer_planes_before_relaxing": "Hf₂, Hf₂ at 0.6 Å, Ge₂ at 0.9 Å, Ge₂ at 2.5 Å", "on_the_relaxed_bare_face": "each element's outermost atom lies at a depth of 0.0 Å for Hf and 0.2 Å for Ge", "bare_work_function_eV": 3.81}, "film": {"formula": "PtSe2", "space_group": "P-3m1", "lattice_lengths_A": [3.73, 3.73, 5.346], "face": "(0001)", "cells_in_the_ending": 1, "outer_planes_before_relaxing": "Se, Pt at 1.3 Å, Se at 2.6 Å", "on_the_relaxed_bare_face": "each element's outermost atom lies at a depth of 0.0 Å for Se and 1.3 Å for Pt", "note": "The lattice lengths are the unstrained crystal's, and the bare levels the strained film's.", "bare_work_function_eV": 4.93}, "fit": "11 cells of PtSe₂(0001) on 3 of Hf₅Ge₃(10-10), with [5-4-10] along [1-213], in 130.9 Å² and 195 atoms; the film is strained by +1.7% and −2.9% in the plane and +1.2% along its normal", "values": {"work_of_separation_J_per_m2": 2.27, "shortest_distance_across_A": 2.56, "contact_potential_eV": 1.12}, "standard_errors": {"contact_potential_eV": 0.19}, "definitions": {"work_of_separation_J_per_m2": "The energy to part the interface into two relaxed slabs, with the film still strained.", "shortest_distance_across_A": "The shortest distance between an atom of the substrate and one of the film.", "contact_potential_eV": "The film's work function less the substrate's, on the bare faces that join.", "standard_errors": "Rough allowances for tied endings, a field in a slab, charge in r²SCAN's bands or a semimetal's gap on the k-mesh. They aren't statistical, and leave out the method's own error."}, "search": ["the learned potential PET-MAD, with D3's dispersion, relaxed 30 placings of 3 pairs of endings, and has a work of separation of 2.46 J/m² for this one", "Hf₅Ge₃ ends, before relaxing and in one cell of its face, in Hf₂, Hf₂ at 0.6 Å, Ge₂ at 0.9 Å, Ge₂ at 2.5 Å", "PtSe₂ ends, before relaxing and in one cell of its face, in Se, Pt at 1.3 Å, Se at 2.6 Å"], "other_endings": ["in the same DFT with Hf₅Ge₃ ending in Hf₂Ge₂, Hf₂ at 1.7 Å, Hf₂ at 2.3 Å, Ge₂ at 2.7 Å, which ranks 0.76 J/m² behind: contact potential +1.16 eV and work of separation 1.52 J/m², with a bare work function of 3.77 eV for Hf₅Ge₃ and Se–Hf nearest across (its joined cell's furthest atom, of Se, moved 2.09 Å; less sure, for a rearranged joined cell and the start of a reaction or of mixing)", "in the same DFT with Hf₅Ge₃ ending in Ge₂, Hf₂ at 0.4 Å, Hf₂ at 0.9 Å, Hf₂Ge₂ at 2.7 Å, which ranks 1.16 J/m² behind: contact potential +0.46 eV and work of separation 1.03 J/m², with a bare work function of 4.47 eV for Hf₅Ge₃ and Se–Ge nearest across (its joined cell's furthest atom, of Se, moved 0.54 Å)"], "bonding": "shortest distance across 2.56 Å (Se–Hf, the film's atom first); contacts within 1.17 times their covalent radii and 0.7 Å of both atoms' shortest: Se–Hf 19.1 per nm² at 2.56–3.27 Å, Pt–Hf 1.5 per nm² at 3.37–3.38 Å", "structure": {"cell_A": [[5.502, 7.929, 0.0], [-11.003, 7.929, 0.0], [0.0, 0.0, 40.32]], "symbols": "Hf Hf Ge Ge Hf Hf Hf Hf Ge Ge Ge Ge Hf Hf Hf Hf Hf Hf Ge Ge Hf Hf Hf Hf Ge Ge Ge Ge Hf Hf Hf Hf Hf Hf Ge Ge Hf Hf Hf Hf Ge Ge Ge Ge Hf Hf Hf Hf Hf Hf Ge Ge Hf Hf Hf Hf Ge Ge Ge Ge Hf Hf Hf Hf Hf Hf Ge Ge Hf Hf Hf Hf Ge Ge Ge Ge Hf Hf Hf Hf Hf Hf Ge Ge Hf Hf Hf Hf Ge Ge Ge Ge Hf Hf Hf Hf Se Pt Se Se Pt Se Se Pt Se Se Pt Se Se Pt Se Se Pt Se Se Pt Se Se Pt Se Se Pt Se Se Pt Se Se Pt Se Se Pt Se Se Pt Se Se Pt Se Se Pt Se Se Pt Se Se Pt Se Se Pt Se Se Pt Se Se Pt Se Se Pt Se Se Pt Se Se Pt Se Se Pt Se Se Pt Se Se Pt Se Se Pt Se Se Pt Se Se Pt Se Se Pt Se Se Pt Se Se Pt Se Se Pt Se", "substrate_atoms": 96, "positions_from_the_learned_potential_A": [[-6.88, 6.08, 6.64], [-4.13, 9.77, 6.65], [-1.37, 8.86, 6.55], [-9.63, 7.0, 6.55], [-1.38, 10.91, 8.24], [-4.13, 12.87, 8.24], [-5.5, 7.93, 8.86], [-2.75, 7.93, 8.86], [-4.12, 10.35, 9.25], [-6.87, 5.51, 9.25], [-1.38, 9.47, 10.77], [-4.13, 14.31, 10.76], [-5.5, 11.89, 11.16], [-2.75, 11.9, 11.16], [-4.13, 8.93, 11.72], [-6.88, 6.93, 11.72], [-1.38, 9.93, 13.45], [-4.13, 13.86, 13.45], [-1.38, 12.77, 13.45], [-4.13, 11.02, 13.45], [-6.91, 6.94, 15.14], [-4.13, 8.87, 15.09], [-5.5, 11.89, 15.72], [-2.77, 11.87, 15.74], [-4.16, 14.33, 16.14], [-1.33, 9.47, 16.15], [-6.96, 5.53, 17.61], [-4.16, 10.24, 17.55], [0.0, 0.09, 18.2], [-8.27, 7.91, 18.05], [-4.21, 12.84, 18.5], [-1.49, 10.89, 18.67], [4.12, 6.08, 6.64], [-9.63, 9.77, 6.65], [-6.87, 8.86, 6.55], [1.37, 7.0, 6.55], [-6.88, 10.91, 8.24], [1.38, 4.94, 8.24], [5.5, 7.93, 8.86], [-8.25, 7.93, 8.86], [1.38, 2.42, 9.25], [-6.87, 13.43, 9.25], [-6.88, 9.47, 10.77], [1.38, 6.38, 10.76], [-0.0, 3.96, 11.16], [2.75, 3.97, 11.16], [-9.63, 8.93, 11.72], [4.13, 6.93, 11.72], [-6.88, 9.93, 13.45], [1.38, 5.93, 13.45], [-6.88, 12.77, 13.45], [1.38, 3.09, 13.45], [4.13, 6.95, 15.14], [-9.62, 8.93, 15.17], [0.01, 3.98, 15.76], [2.77, 4.0, 15.73], [1.37, 6.42, 16.12], [-6.88, 9.44, 16.1], [-6.83, 13.5, 17.63], [1.47, 2.43, 17.63], [0.01, 7.91, 18.15], [2.77, 7.96, 17.97], [1.47, 5.03, 18.55], [-6.84, 10.85, 18.48], [-1.38, 6.08, 6.64], [1.38, 9.77, 6.65], [4.13, 8.86, 6.55], [-4.13, 7.0, 6.55], [-1.38, 2.99, 8.24], [-4.13, 4.94, 8.24], [-0.0, 7.93, 8.86], [2.75, 7.93, 8.86], [1.38, 10.35, 9.25], [-1.37, 5.51, 9.25], [-1.38, 1.55, 10.77], [-4.13, 6.38, 10.76], [-0.0, 11.89, 11.16], [-2.75, 3.97, 11.16], [1.38, 8.93, 11.72], [-1.38, 6.93, 11.72], [-1.38, 2.0, 13.45], [-4.13, 5.93, 13.45], [-1.38, 4.84, 13.45], [-4.13, 3.09, 13.45], [-1.37, 6.93, 15.18], [1.38, 8.95, 15.18], [-0.01, 11.9, 15.79], [-2.75, 3.96, 15.78], [-4.13, 6.36, 16.13], [-1.33, 1.54, 16.12], [-1.37, 5.52, 17.67], [1.36, 10.36, 17.7], [-5.51, 7.87, 18.02], [-2.75, 7.91, 17.96], [-4.22, 5.02, 18.66], [-1.31, 2.97, 18.56], [0.64, 7.45, 33.77], [2.0, 5.79, 32.45], [2.86, 7.73, 31.15], [0.76, 7.57, 28.43], [2.11, 5.9, 27.11], [2.96, 7.84, 25.79], [0.88, 7.68, 23.31], [2.15, 6.02, 21.98], [3.02, 7.95, 20.55], [0.14, 11.05, 33.77], [1.5, 9.39, 32.45], [-3.15, 3.41, 31.15], [0.26, 11.17, 28.43], [1.61, 9.51, 27.11], [-3.04, 3.52, 25.79], [0.34, 11.27, 23.27], [1.66, 9.58, 21.96], [-2.97, 3.53, 20.58], [-2.36, 5.29, 33.77], [-1.0, 3.63, 32.45], [-0.14, 5.57, 31.15], [-2.24, 5.4, 28.43], [-0.89, 3.74, 27.11], [-0.04, 5.68, 25.79], [-2.22, 5.57, 23.29], [-0.89, 3.86, 22.0], [0.04, 5.8, 20.63], [-3.36, 12.49, 33.77], [-2.0, 10.83, 32.45], [-6.65, 4.85, 31.15], [-3.25, 12.61, 28.43], [-1.89, 10.95, 27.11], [-6.54, 4.96, 25.79], [-3.17, 12.83, 23.13], [-1.77, 11.09, 21.97], [-6.36, 5.01, 20.47], [-5.86, 6.73, 33.77], [-4.5, 5.07, 32.45], [-3.65, 7.01, 31.15], [-5.75, 6.85, 28.43], [-4.39, 5.18, 27.11], [-3.54, 7.12, 25.79], [-5.66, 6.97, 23.17], [-4.3, 5.27, 21.93], [-3.57, 7.25, 20.32], [-2.86, 8.89, 33.77], [-1.5, 7.23, 32.45], [-0.64, 9.17, 31.15], [-2.75, 9.01, 28.43], [-1.39, 7.34, 27.11], [-0.54, 9.28, 25.79], [-2.71, 9.13, 23.19], [-1.38, 7.47, 21.96], [-0.39, 9.21, 20.46], [4.14, 6.01, 33.77], [-5.5, 12.28, 32.45], [-4.65, 14.22, 31.15], [-6.75, 14.05, 28.43], [-5.39, 12.39, 27.11], [-4.54, 14.33, 25.79], [-6.65, 14.13, 23.22], [-5.26, 12.57, 21.85], [-4.27, 14.7, 20.29], [-9.36, 8.17, 33.77], [-8.0, 6.51, 32.45], [-7.15, 8.45, 31.15], [-9.25, 8.29, 28.43], [-7.89, 6.62, 27.11], [-7.04, 8.56, 25.79], [-9.18, 8.42, 23.21], [-7.76, 6.84, 21.86], [-6.85, 8.75, 20.21], [-6.36, 10.33, 33.77], [-5.0, 8.67, 32.45], [-4.15, 10.62, 31.15], [-6.25, 10.45, 28.43], [-4.89, 8.79, 27.11], [-4.04, 10.73, 25.79], [-6.18, 10.53, 23.15], [-4.82, 8.91, 21.83], [-3.8, 10.94, 20.46], [-1.86, 1.68, 33.77], [5.0, 7.95, 32.45], [0.36, 1.97, 31.15], [-1.74, 1.8, 28.43], [5.11, 8.06, 27.11], [0.46, 2.08, 25.79], [-1.69, 1.89, 23.3], [5.15, 8.18, 21.94], [0.42, 2.17, 20.53], [1.14, 3.85, 33.77], [-8.5, 10.11, 32.45], [-7.65, 12.06, 31.15], [1.26, 3.96, 28.43], [-8.39, 10.23, 27.11], [-7.54, 12.17, 25.79], [1.22, 4.09, 23.3], [-8.36, 10.37, 21.96], [-7.53, 12.25, 20.6]], "relaxed_positions_A": [[-6.88, 6.08, 6.64], [-4.13, 9.77, 6.65], [-1.37, 8.86, 6.55], [-9.63, 7.0, 6.55], [-1.38, 10.91, 8.24], [-4.13, 12.87, 8.24], [-5.5, 7.93, 8.86], [-2.75, 7.93, 8.86], [-4.12, 10.35, 9.25], [-6.87, 5.51, 9.25], [-1.38, 9.47, 10.77], [-4.13, 14.31, 10.76], [-5.5, 11.89, 11.16], [-2.75, 11.9, 11.16], [-4.13, 8.93, 11.72], [-6.88, 6.93, 11.72], [-1.38, 9.93, 13.45], [-4.13, 13.86, 13.45], [-1.38, 12.77, 13.45], [-4.13, 11.02, 13.45], [-6.89, 6.95, 15.11], [-4.12, 8.88, 15.1], [-5.5, 11.89, 15.74], [-2.77, 11.86, 15.77], [-4.15, 14.33, 16.14], [-1.31, 9.47, 16.15], [-6.95, 5.56, 17.59], [-4.16, 10.25, 17.58], [-0.02, 0.09, 18.29], [-8.28, 7.93, 18.07], [-4.19, 12.87, 18.54], [-1.46, 10.9, 18.65], [4.12, 6.08, 6.64], [-9.63, 9.77, 6.65], [-6.87, 8.86, 6.55], [1.37, 7.0, 6.55], [-6.88, 10.91, 8.24], [1.38, 4.94, 8.24], [5.5, 7.93, 8.86], [-8.25, 7.93, 8.86], [1.38, 2.42, 9.25], [-6.87, 13.43, 9.25], [-6.88, 9.47, 10.77], [1.38, 6.38, 10.76], [-0.0, 3.96, 11.16], [2.75, 3.97, 11.16], [-9.63, 8.93, 11.72], [4.13, 6.93, 11.72], [-6.88, 9.93, 13.45], [1.38, 5.93, 13.45], [-6.88, 12.77, 13.45], [1.38, 3.09, 13.45], [4.11, 6.95, 15.15], [-9.62, 8.92, 15.14], [0.01, 3.97, 15.76], [2.77, 3.99, 15.74], [1.34, 6.4, 16.13], [-6.88, 9.45, 16.1], [-6.83, 13.5, 17.66], [1.45, 2.4, 17.59], [0.02, 7.9, 18.23], [2.74, 7.94, 17.96], [1.5, 4.99, 18.57], [-6.87, 10.84, 18.48], [-1.38, 6.08, 6.64], [1.38, 9.77, 6.65], [4.13, 8.86, 6.55], [-4.13, 7.0, 6.55], [-1.38, 2.99, 8.24], [-4.13, 4.94, 8.24], [-0.0, 7.93, 8.86], [2.75, 7.93, 8.86], [1.38, 10.35, 9.25], [-1.37, 5.51, 9.25], [-1.38, 1.55, 10.77], [-4.13, 6.38, 10.76], [-0.0, 11.89, 11.16], [-2.75, 3.97, 11.16], [1.38, 8.93, 11.72], [-1.38, 6.93, 11.72], [-1.38, 2.0, 13.45], [-4.13, 5.93, 13.45], [-1.38, 4.84, 13.45], [-4.13, 3.09, 13.45], [-1.37, 6.95, 15.15], [1.39, 8.91, 15.15], [-0.02, 11.91, 15.78], [-2.76, 3.95, 15.77], [-4.11, 6.37, 16.12], [-1.34, 1.53, 16.12], [-1.39, 5.53, 17.64], [1.34, 10.32, 17.65], [-5.5, 7.88, 18.05], [-2.71, 7.92, 17.96], [-4.24, 5.0, 18.62], [-1.34, 2.97, 18.53], [0.71, 7.51, 33.86], [2.07, 5.85, 32.54], [2.93, 7.8, 31.24], [0.83, 7.63, 28.52], [2.18, 5.96, 27.2], [3.03, 7.9, 25.88], [1.05, 7.69, 23.34], [2.25, 6.02, 21.98], [3.1, 7.96, 20.53], [0.21, 11.12, 33.86], [1.57, 9.45, 32.54], [-3.07, 3.47, 31.24], [0.33, 11.23, 28.52], [1.68, 9.57, 27.2], [-2.97, 3.58, 25.88], [0.4, 11.29, 23.29], [1.75, 9.61, 21.99], [-2.98, 3.57, 20.56], [-2.29, 5.35, 33.86], [-0.93, 3.69, 32.54], [-0.07, 5.63, 31.24], [-2.17, 5.47, 28.52], [-0.82, 3.8, 27.2], [0.03, 5.74, 25.88], [-2.19, 5.64, 23.31], [-0.9, 3.93, 22.0], [0.13, 5.87, 20.63], [-3.29, 12.56, 33.86], [-1.93, 10.9, 32.54], [-6.57, 4.91, 31.24], [-3.17, 12.67, 28.52], [-1.82, 11.01, 27.2], [-6.47, 5.02, 25.88], [-3.04, 12.9, 23.16], [-1.72, 11.1, 22.02], [-6.34, 5.0, 20.44], [-5.79, 6.79, 33.86], [-4.43, 5.13, 32.54], [-3.57, 7.07, 31.24], [-5.67, 6.91, 28.52], [-4.32, 5.24, 27.2], [-3.47, 7.18, 25.88], [-5.61, 7.0, 23.23], [-4.28, 5.3, 21.98], [-3.74, 7.25, 20.2], [-2.79, 8.95, 33.86], [-1.43, 7.29, 32.54], [-0.57, 9.24, 31.24], [-2.67, 9.07, 28.52], [-1.32, 7.41, 27.2], [-0.47, 9.35, 25.88], [-2.63, 9.14, 23.24], [-1.26, 7.52, 22.09], [-0.37, 9.24, 20.52], [4.21, 6.07, 33.86], [-5.43, 12.34, 32.54], [-4.57, 14.28, 31.24], [-6.67, 14.12, 28.52], [-5.32, 12.45, 27.2], [-4.47, 14.39, 25.88], [-6.54, 14.19, 23.23], [-5.18, 12.54, 21.98], [-4.16, 14.8, 20.31], [-9.29, 8.23, 33.86], [-7.93, 6.57, 32.54], [-7.08, 8.52, 31.24], [-9.18, 8.35, 28.52], [-7.82, 6.69, 27.2], [-6.97, 8.63, 25.88], [-9.18, 8.54, 23.44], [-7.74, 7.02, 22.05], [-6.84, 8.78, 20.17], [-6.29, 10.39, 33.86], [-4.93, 8.73, 32.54], [-4.07, 10.68, 31.24], [-6.17, 10.51, 28.52], [-4.82, 8.85, 27.2], [-3.97, 10.79, 25.88], [-5.92, 10.49, 23.32], [-4.73, 8.9, 21.93], [-3.76, 10.97, 20.51], [-1.79, 1.75, 33.86], [5.07, 8.01, 32.54], [0.43, 2.03, 31.24], [-1.67, 1.86, 28.52], [5.18, 8.13, 27.2], [0.53, 2.14, 25.88], [-1.61, 1.94, 23.3], [5.25, 8.28, 21.99], [0.4, 2.28, 20.42], [1.21, 3.91, 33.86], [-8.43, 10.18, 32.54], [-7.58, 12.12, 31.24], [1.33, 4.02, 28.52], [-8.32, 10.29, 27.2], [-7.47, 12.23, 25.88], [1.17, 4.15, 23.32], [-8.22, 10.51, 22.49], [-7.45, 12.12, 20.76]], "largest_force_eV_per_A": 0.06}, "notes_on_the_results": {"warnings": ["PtSe₂ has few states at its Fermi level, which its faces, strain or doping can therefore move, and it's calculated without spin–orbit coupling. On this k-mesh its slab shows a gap of 0.38 eV, within which that level is unsure, and the standard errors allow half of it.", "The calculated cell of PtSe₂ differs in shape from its measured one by over 5%, so the fit and the strains may not be the real crystal's."]}, "run_times": ["structure search with the learned potential PET-MAD and D3 (195 atoms): 340 s on 16 vCPUs (AMD EPYC).", "r²SCAN+rVV10 relaxation of a slab in our DFT code, 8 runs (96 to 195 atoms): 102 to 3,876 s each on 16 vCPUs (AMD EPYC, Intel Xeon).", "r²SCAN+rVV10 single point of a slab in our DFT code, 3 runs (195 atoms): 518 to 789 s each on 60 vCPUs (Intel Xeon).", "r²SCAN+rVV10 single point of a slab in our DFT code, 4 runs (96 to 99 atoms): 246 to 593 s each on 16 vCPUs (Intel Xeon)."]}